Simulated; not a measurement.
{"formula": "NbFe3", "space_group": "P6_3/mmc", "property": "electric field gradients and quadrupole couplings", "method": {"name": "r²SCAN", "program": "dft", "known_error": "In our tests on 74 crystals, none a known magnet or with a U, 83 quadrupole couplings lay typically 10% from the measured ones, but small ones can be far off, and in four salts with nearly degenerate d orbitals Fe's Mössbauer splittings were mostly 1.6 to 3 times too large."}, "notes": ["The gradients are for atoms at rest. Vzz is the tensor's principal value of largest size. A coupling is the size of eQVzz/h, for the isotope's tabulated quadrupole moment Q (Stone, IAEA, INDC(NDS)-0833, 2021). A site's number counts its element's sites in the structure's order.", "The gradients are those of the magnetic state, whose order, uneven filling of the orbitals or slight distortion can give a site a gradient or an asymmetry that the structure's symmetry forbids. Where it makes a site's atoms differ, the largest is given. An NQR line leaves out the hyperfine field of that order, which would split it.", "The remaining notes are on the crystal's structure and ground state.", "r²SCAN puts the magnetic metals Cr, Fe and Co too low in energy beside many of their compounds, so one that has been made can seem unstable, most of all where that element is among its competing phases.", "r²SCAN can give a metal moments that are too large, or that the real one lacks, and can choose the wrong order."], "caution": "Some of these results are doubtful; see the notes after them.", "values": {"sites": {"Nb1": {"Vzz_1e21_V_per_m2": 7.46, "asymmetry": 0.0, "Vzz_axis": "along c", "isotope": "93Nb", "quadrupole_coupling_size_MHz": 57.7, "highest_NQR_line_MHz": 9.62}, "Nb2": {"Vzz_1e21_V_per_m2": 2.53, "asymmetry": 0.0, "Vzz_axis": "along c", "isotope": "93Nb", "quadrupole_coupling_size_MHz": 19.6, "highest_NQR_line_MHz": 3.26}, "Fe1": {"Vzz_1e21_V_per_m2": -6.26, "asymmetry": 0.0}, "Fe2": {"Vzz_1e21_V_per_m2": -6.39, "asymmetry": 0.0}, "Fe3": {"Vzz_1e21_V_per_m2": -5.44, "asymmetry": 0.0}, "Fe4": {"Vzz_1e21_V_per_m2": -4.83, "asymmetry": 0.83}}}, "structure": {"cell": {"a": 4.831, "c": 15.815}, "sites": [["Nb", "2c", "1/3", "2/3", 0.25], ["Nb", "4f", "1/3", "2/3", 0.0369], ["Fe", "2a", 0, 0, 0], ["Fe", "2b", 0, 0, 0.25], ["Fe", "2d", "1/3", "2/3", 0.75], ["Fe", "12k", 0.168, 0.336, 0.6229]], "relaxed_in": "r²SCAN", "starting_structure": "a calculated one from the Alexandria database"}, "ground_state": {"method": "r²SCAN", "program": "dft", "energy_above_hull_meV_per_atom": 88, "magnetic_order": "ferrimagnetic"}, "notes_on_the_results": {"notes": ["By Löwdin's projections, Nb1's d orbitals hold 4.31 electrons, and dxy + dx²−y² − (dxz + dyz)/2 − dz² is +0.16, with z along the axis of Vzz; Nb2's d orbitals hold 4.39 electrons, and dxy + dx²−y² − (dxz + dyz)/2 − dz² is +0.03, with z along the axis of Vzz. These counts move charge from anions to cations, so they compare only between sites with like neighbours, and to about 0.03 electron. A positive imbalance makes Vzz more positive, but uneven p orbitals, which aren't counted, often outweigh it.", "At Fe1, Fe2, Fe3 and Fe4, a coarser mesh of k-points may change the gradient by up to a quarter, or by 0.04 × 10²¹ V/m² where it is small.", "Where the asymmetry is near 1, Vzz's sign and axis say little.", "The remaining notes are on the crystal's structure and ground state.", "Another structure of this formula, one from the Materials Project in space group Fm-3m, lies 35 meV per atom below the crystal."]}, "run_times": {"this_property": ["r²SCAN single point with electric field gradients, 2 runs (24 atoms, spin-polarised): 67 s (676 k-points) and 2.1 min (400 k-points) on 16 vCPUs.", "r²SCAN single point (24 atoms, 400 k-points, spin-polarised): 2.5 min on 16 vCPUs (Intel Xeon).", "Together these used 93 vCPU-minutes."]}}